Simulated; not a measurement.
{"series": "SiHN(C(CH3)(NCH(CH3)2))(CH(CH3)2)*, on the clean faces of conductors", "what_changes": "the face", "about": "These values are gathered from the members' own records, and the series may have further members that aren't given here. A pair of members is compared in the methods that have both. The methods disagree on it if two put it in opposite orders, each by more than any stated margin, and it's otherwise too close to tell if one is within that margin. Signs are counted likewise. A percentage is null where the mean size is within the margin. Agreement between methods doesn't show that they're right.", "quantities": [{"quantity": "the energy of 8 CH4(g) + 2 NH3(g) + SiH4(g) → SiHN(C(CH3)(NCH(CH3)2))(CH(CH3)2)* + 12 H2(g), in eV", "methods_and_checks": ["Plane-wave PAW DFT. rev-vdW-DF2 made the structures and vibrations, from starts that learned potentials proposed, and r²SCAN+rVV10, optB88-vdW and RPBE are single points on those structures. optB88-vdW is close kin to rev-vdW-DF2, so their agreement shows little, and RPBE has no dispersion, so it binds large fragments too weakly. A star marks what is adsorbed. Each fragment is alone in its cell on a clean face, where a film that grows is crowded and rough. Energies are electronic, with no zero-point energy unless they say so. Against 9 binding energies of H, O and small molecules on Ru, Rh and Ir, derived from measurements, the mean absolute error was 0.33 eV (29% of the mean size) in rev-vdW-DF2, 0.49 (43%) in r²SCAN+rVV10, 0.33 (29%) in optB88-vdW and 0.29 (25%) in RPBE. In rev-vdW-DF2, all of them were too strong. RPBE's error is mostly that of NH₃ and two alkanes, which it binds too weakly or not at all. In rev-vdW-DF2, 7 differences between them of over 0.2 eV (0.61 on average) were 25% off, and 100% had the right sign. So rev-vdW-DF2 missed our pass mark (0.2 eV and 25%, with differences under 50% off and 85% right in sign). Trends between faces are barely tested. No measured case had a halogen, a precursor or a large ligand, or was on Mo or a compound."], "members": [{"member": "Co(0001)", "note": "It changes the cell's moment by -2.0 μB in rev-vdW-DF2, but by +0.3 in r²SCAN+rVV10, so their magnetic states may differ.", "rev-vdW-DF2": 4.48, "r²SCAN+rVV10": 5.34, "optB88-vdW": 4.39, "RPBE": 8.14}, {"member": "CoSi(100)", "rev-vdW-DF2": 4.38, "r²SCAN+rVV10": 5.05, "optB88-vdW": 4.36, "RPBE": 8.25}, {"member": "CoSi₂(110)", "rev-vdW-DF2": 4.81, "r²SCAN+rVV10": 5.41, "optB88-vdW": 4.69, "RPBE": 8.66}, {"member": "CoSi₂(111)", "rev-vdW-DF2": 4.66, "r²SCAN+rVV10": 5.3, "optB88-vdW": 4.57, "RPBE": 8.09}, {"member": "Cu(111)", "rev-vdW-DF2": 5.61, "r²SCAN+rVV10": 6.12, "optB88-vdW": 5.48, "RPBE": 9.05}, {"member": "NiSi(010)", "rev-vdW-DF2": 4.28, "r²SCAN+rVV10": 4.94, "optB88-vdW": 4.19, "RPBE": 7.89}, {"member": "NiSi(111)", "note": "It moves an atom of the slab by 0.79 Å, so it doesn't simply lie on the face as that was cut.", "rev-vdW-DF2": 4.33, "r²SCAN+rVV10": 4.9, "optB88-vdW": 4.29, "RPBE": 7.91}, {"member": "δ-Ni₂Si(100)", "rev-vdW-DF2": 3.93, "r²SCAN+rVV10": 4.36, "optB88-vdW": 4.01, "RPBE": 7.6}], "agreement": {"margin": 0.05, "all methods but RPBE": {"on_each_member's_sign": {"agree": 8, "disagree": 0}, "on_each_pair's_order": {"agree": 24, "disagree": 0, "too_close_to_tell": 4}}, "all methods": {"on_each_member's_sign": {"agree": 8, "disagree": 0}, "on_each_pair's_order": {"agree": 23, "disagree": 2, "too_close_to_tell": 3}}, "r²SCAN+rVV10 against rev-vdW-DF2": {"on_each_member's_sign": {"agree": 8, "disagree": 0}, "on_each_pair's_order": {"agree": 25, "disagree": 0, "too_close_to_tell": 3}, "mean_difference": 0.617, "mean_absolute_difference_as_percent_of_the_mean_size": 13.5, "mean_absolute_difference_in_changes_between_members_as_percent_of_their_mean_size": 26.6}, "optB88-vdW against rev-vdW-DF2": {"on_each_member's_sign": {"agree": 8, "disagree": 0}, "on_each_pair's_order": {"agree": 25, "disagree": 0, "too_close_to_tell": 3}, "mean_difference": -0.0625, "mean_absolute_difference_as_percent_of_the_mean_size": 1.8, "mean_absolute_difference_in_changes_between_members_as_percent_of_their_mean_size": 13.7}, "RPBE against rev-vdW-DF2": {"on_each_member's_sign": {"agree": 8, "disagree": 0}, "on_each_pair's_order": {"agree": 23, "disagree": 2, "too_close_to_tell": 3}, "mean_difference": 3.64, "mean_absolute_difference_as_percent_of_the_mean_size": 79.8, "mean_absolute_difference_in_changes_between_members_as_percent_of_their_mean_size": 35.2}}}]}